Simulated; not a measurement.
{"formula": "Sc5MgRu4", "space_group": "P4/mmm", "property": "relaxed structure and formation energy", "method": {"name": "r²SCAN", "program": "dft", "known_error": "On alloys and other crystals with few anions or none in our tests, it missed measured formation enthalpies by 0.05 eV per atom and volumes by 1.5% on average. Its competing phases and elements may have used any of our builds. Put on one zero, their energies agreed within 0.13 meV per atom in nine of ten, but about one magnetic run in fifty ended in another state."}, "notes": ["A learned potential took the relaxation's first steps, and DFT finished it. No distortion of lower symmetry was looked for, except any that an order of spins or orbitals brings, so the crystal may be unstable against one.", "The hull is built from a list of measured and predicted phases of these elements, in the same method. Most of those were relaxed by a learned potential and then loosely by DFT, which in a few left the potential's cell as it was.", "In our tests the cohesive energies of 22 transition metals missed by 0.4 eV per atom on average, and a compound carries its elements' errors in proportion.", "The states at the Fermi level are averaged over about 0.1 eV.", "A label such as Sc1 counts that element's sites, in the structure's order.", "The formation energy is relative to hcp Sc (ferromagnetic in r²SCAN, unlike the real metal; the moments lower that metal by about 40 meV per Sc atom), hcp Mg and hcp Ru.", "Our list of phases has no other structure of this formula, so none was compared."], "structure": {"cell": {"a": 3.221, "c": 17.207}, "sites": [["Sc", "1a", 0, 0, 0], ["Sc", "2g", 0, 0, 0.1833], ["Sc", "2g", 0, 0, 0.3634], ["Mg", "1d", 0.5, 0.5, 0.5], ["Ru", "2h", 0.5, 0.5, 0.0933], ["Ru", "2h", 0.5, 0.5, 0.281]], "relaxed_in": "r²SCAN", "before_relaxation": {"source": "a calculated one from the Open Quantum Materials Database", "space_group": "P4/mmm", "cell": {"a": 3.228, "c": 17.134}, "sites": [["Sc", "1a", 0, 0, 0], ["Sc", "2g", 0, 0, 0.184], ["Sc", "2g", 0, 0, 0.3652], ["Mg", "1d", 0.5, 0.5, 0.5], ["Ru", "2h", 0.5, 0.5, 0.0935], ["Ru", "2h", 0.5, 0.5, 0.2826]]}}, "values": {"formation_energy_eV_per_atom": -0.521, "energy_above_hull_meV_per_atom": 1, "cohesive_energy_eV_per_atom": 5.22, "band_gap_eV": 0.0, "states_at_fermi_level_per_eV_per_atom": 0.53, "unenhanced_sommerfeld_coefficient_mJ_per_K2_per_mol_of_atoms": 1.24, "density_g_per_cm3": 6.08, "volume_Å3_per_atom": 17.85, "magnetic_order": "none", "dimensions_of_bonding": 3, "is_polar": false, "nearest_neighbours_Å": {"Sc–Ru": 2.68, "Mg–Mg": 3.22}, "neighbours": {"Sc1": "8 Ru at 2.79 Å and 6 Sc (2 at 3.15 and 4 at 3.22 Å)", "Sc2": "8 Ru (4 at 2.75 and 4 at 2.83 Å) and 6 Sc (1 at 3.10, 1 at 3.15 and 4 at 3.22 Å)", "Sc3": "4 Ru at 2.68 Å, 5 Sc (1 at 3.10 and 4 at 3.22 Å) and 4 Mg at 3.27 Å", "Mg": "4 Mg at 3.22 Å and 8 Sc at 3.27 Å [cuboctahedron]", "Ru1": "8 Sc (4 at 2.75 and 4 at 2.79 Å) and 6 Ru (1 at 3.21, 4 at 3.22 and 1 at 3.23 Å)", "Ru2": "8 Sc (4 at 2.68 and 4 at 2.83 Å) and 5 Ru (4 at 3.22 and 1 at 3.23 Å)"}, "shortest_distances_of_other_pairs_Å": {"Mg–Ru": 3.77}, "lowest_mixture_of_other_formulas": [{"formula": "Sc4MgRu3", "space_group": "P4/mmm", "share_of_atoms": 0.8, "formation_energy_eV_per_atom": -0.512, "structure_is_by_analogy": true}, {"formula": "ScRu", "space_group": "Pm-3m", "share_of_atoms": 0.2, "formation_energy_eV_per_atom": -0.559, "structure_is_from": "the Materials Project"}], "energy_above_that_mixture_meV_per_atom": 1}, "notes_on_the_results": {"notes": ["The relaxed crystal is itself among the listed phases, one from OQMD.", "No lower state came from starting with parallel spins."]}, "run_times": {"relaxation_and_ground_state": ["The learned potential PET-MAD, first guess at the structure, which DFT may not use (10 atoms): 18 s on 4 vCPUs (AMD EPYC).", "r²SCAN single point, 5 runs (10 atoms): from 8 s (196 k-points, light settings) to 19 s (50 k-points, spin-polarised) on 4 vCPUs (AMD EPYC), summing to 74 s.", "r²SCAN relaxation (10 atoms, 256 k-points, 5 steps): 11 s on 16 vCPUs (AMD EPYC).", "r²SCAN single point with band energies (10 atoms, 288 k-points, bands at 145 k-points): 11 s on 16 vCPUs (AMD EPYC).", "Together these used 12 vCPU-minutes."]}}